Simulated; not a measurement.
{"material": "amorphous Zn₆₅Al₁₄Si₁₃Sn₈ oxide", "nominal_atomic_percent": {"Al": 6.14, "O": 56.14, "Si": 5.7, "Sn": 3.51, "Zn": 28.51}, "how_its_cells_were_made": "The learned potential PET-MAD-S 1.6 cooled 6 melts of about 99 atoms (starting temperature 2400 to 2800 K) at 52 to 62 K/ps, with its pressure corrected to DFT's, to 45% of their starting temperature, and then to 300 K in a few ps. VASP, in r²SCAN+rVV10 without spin, then relaxed each glass's atoms and volume at 0 K. Springs kept the hot anions from pairing. So fast a quench leaves more disorder than a real glass has, and the composition may really crystallise or unmix.", "cell": "Number 6 of 6. One cell's values scatter about the glass's.", "atoms_in_the_cell": {"Al": 6, "O": 58, "Si": 6, "Sn": 4, "Zn": 29}, "structure": {"method": "A learned potential's quench, last relaxed in r²SCAN+rVV10 by our DFT code.", "cubic_cell_side_angstrom": 10.673, "positions_angstrom": {"Al": [[6.2, 2.79, 10.17], [0.13, 10.39, 2.03], [0.75, 4.74, 10.64], [7.95, 3.57, 3.46], [2.94, 5.81, 3.64], [4.97, 1.26, 7.41]], "O": [[10.37, 6.89, 4.13], [3.25, 4.69, 2.36], [8.16, 7.14, 7.64], [5.47, 1.97, 2.6], [6.28, 5.33, 7.09], [2.97, 6.95, 10.58], [8.0, 7.51, 2.71], [8.69, 3.94, 7.98], [10.07, 9.95, 3.53], [1.03, 10.16, 6.85], [6.38, 10.55, 1.21], [4.93, 8.56, 3.86], [2.7, 7.46, 2.99], [7.4, 6.73, 5.11], [1.15, 9.3, 1.13], [5.48, 2.41, 6.06], [4.93, 1.61, 10.65], [6.33, 0.2, 8.14], [1.8, 5.49, 4.91], [4.32, 10.58, 6.45], [8.91, 9.4, 5.77], [5.63, 7.79, 6.7], [1.84, 0.88, 9.88], [0.49, 5.46, 9.0], [5.84, 2.89, 8.43], [4.24, 9.27, 10.06], [8.15, 5.63, 10.42], [3.51, 2.44, 4.36], [3.03, 7.87, 8.19], [2.36, 4.05, 10.18], [9.04, 10.37, 8.45], [0.43, 7.28, 6.65], [0.72, 2.72, 7.6], [0.93, 1.33, 2.24], [8.13, 3.57, 5.25], [10.47, 1.72, 4.97], [10.39, 3.35, 0.13], [2.43, 10.02, 4.02], [5.29, 6.88, 9.27], [7.76, 1.62, 9.69], [5.68, 6.82, 1.6], [8.38, 1.86, 3.08], [3.67, 0.24, 1.77], [2.95, 8.01, 5.51], [6.69, 0.0, 4.66], [8.22, 1.65, 6.97], [6.54, 4.6, 3.1], [0.52, 5.96, 1.18], [4.51, 5.78, 4.52], [9.63, 0.23, 0.78], [5.23, 4.35, 10.46], [7.52, 8.76, 10.31], [10.3, 4.98, 6.17], [3.46, 4.85, 7.29], [3.4, 1.97, 7.89], [7.35, 3.19, 0.8], [10.52, 8.34, 9.1], [9.48, 4.25, 2.96]], "Si": [[7.87, 0.79, 8.31], [5.11, 0.89, 1.46], [3.96, 7.75, 9.55], [3.28, 8.61, 4.03], [0.42, 6.18, 5.39], [6.9, 6.79, 6.63]], "Sn": [[10.01, 8.96, 7.28], [9.86, 3.0, 6.38], [7.0, 3.46, 6.88], [6.11, 6.66, 3.55]], "Zn": [[9.7, 6.06, 2.43], [2.65, 1.17, 3.2], [8.53, 0.43, 4.5], [3.69, 5.22, 0.59], [5.31, 1.26, 4.47], [6.71, 5.17, 1.0], [1.31, 7.17, 8.68], [3.21, 2.33, 9.87], [6.05, 9.97, 9.88], [8.7, 3.79, 10.06], [9.38, 9.42, 10.22], [1.62, 7.49, 1.34], [8.01, 1.32, 1.24], [3.57, 3.27, 6.1], [2.91, 9.38, 6.87], [9.01, 8.28, 4.19], [7.28, 7.03, 9.52], [2.67, 10.13, 0.27], [4.92, 4.96, 8.63], [9.52, 5.72, 7.95], [4.68, 3.68, 3.15], [1.62, 1.04, 7.9], [3.92, 6.56, 6.35], [0.68, 10.55, 4.93], [5.75, 9.4, 5.65], [1.81, 4.23, 8.14], [0.35, 1.61, 0.14], [6.87, 8.47, 1.44], [10.37, 2.56, 3.09]]}}, "density": {"method": "The volume that VASP's r²SCAN+rVV10 gave after the learned potential's quench.", "known_error": "It was 4% from the measured density (root mean square) in 45 oxide glasses and dense films.", "g_per_cm3": 4.96}, "thermal_conductivity": {"method": "Calculated by the harmonic theory of Allen and Feldman, in r²SCAN+rVV10 without spin, by our plane-wave PAW DFT code. That relaxed the cell's atoms again at its volume, to 0.003 eV/Å, and found its force constants by perturbation theory, at 500 eV and Γ. They were interpolated to 4×4×4 wavevectors, with the long-ranged forces of the Born charges. A mode's diffusivity sums its couplings to the others by the heat flux, and we gave that sum's delta function a Gaussian's standard deviation of 1.1 meV, which is four spacings of the lower half of the modes. The modes have Bose–Einstein statistics, and the structure is frozen at every temperature. Anharmonicity, the long free paths of sound waves, any electrons' heat and a film's interfaces are left out.", "known_error": "It usually reads low, and it failed its check on films. For about 55 bulk oxide glasses at room temperature, it gave a median 0.8 of the measured value, and 0.65 to 1.1 for eight in ten. About a quarter of those were measured as diffusivities, which we multiplied by our own heat capacities. For 19 oxide and nitride films the median was 0.8 too, but that range was 0.5 to 1.6, and it predicted the changes between one laboratory's films no better than assuming none. In–Zn and In–Ga–Zn oxides read 0.45 to 0.75, and no oxide of Hf or Zr could be checked. Other temperatures are nearly unchecked, and the cold values can be much lower still, as Si₃N₄'s was at 100 K.", "at_300_k_w_per_m_k": 0.704, "along_x_y_and_z_at_300_k_w_per_m_k": [0.701, 0.717, 0.693], "by_temperature_w_per_m_k": {"100 K": 0.417, "150 K": 0.536, "200 K": 0.614, "250 K": 0.667, "300 K": 0.704, "400 K": 0.75, "500 K": 0.776, "600 K": 0.792}}, "dielectric_response": {"method": "Perturbation theory in r²SCAN+rVV10 by our DFT code, on a shifted 2×2×2 mesh, with the ions' part from the harmonic modes at Γ. One soft mode can dominate that part in a cell.", "known_error": "These weren't themselves checked against measurements. In 356 oxide cells both constants were a median 2% above those of a method in VASP, whose static constant erred by about 25% against measured oxides. That one was 1.6 to 1.8 times too high for five of nine films with much La or Zr, and only 0.4 to 0.6 of the four highest measured constants, those of Nb₂O₅, SrTa₂O₆, LaLuO₃ and a bismuth borate.", "electronic_dielectric_constant": 3.59, "static_dielectric_constant": 11.7, "mean_born_charges_e": {"Al": 2.71, "O": -1.94, "Si": 3.23, "Sn": 3.85, "Zn": 2.13}}, "run_times": ["r²SCAN+rVV10 relaxation, perturbation theory with a field and Allen–Feldman sums in our DFT code (103 atoms): 643 s on 16 vCPUs (AMD EPYC)."]}